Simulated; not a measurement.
{"series": "OSiO* → SiO* + O*, on the clean faces of conductors", "what_changes": "the face", "about": "These values are gathered from the members' own records, and the series may have further members that aren't given here. A pair of members is compared in the methods that have both. The methods disagree on it if two put it in opposite orders, each by more than any stated margin, and it's otherwise too close to tell if one is within that margin. Signs are counted likewise. A percentage is null where the mean size is within the margin. Agreement between methods doesn't show that they're right.", "quantities": [{"quantity": "the reaction's energy, in eV", "methods_and_checks": ["Plane-wave PAW DFT. rev-vdW-DF2 made the structures and vibrations, from starts that learned potentials proposed, and r²SCAN+rVV10, optB88-vdW and RPBE are single points on those structures. optB88-vdW is close kin to rev-vdW-DF2, so their agreement shows little, and RPBE has no dispersion, so it binds large fragments too weakly. A star marks what is adsorbed. Each fragment is alone in its cell on a clean face, where a film that grows is crowded and rough. Energies are electronic, with no zero-point energy unless they say so. Against 9 binding energies of H, O and small molecules on Ru, Rh and Ir, derived from measurements, the mean absolute error was 0.33 eV (29% of the mean size) in rev-vdW-DF2, 0.49 (43%) in r²SCAN+rVV10, 0.33 (29%) in optB88-vdW and 0.29 (25%) in RPBE. In rev-vdW-DF2, all of them were too strong. RPBE's error is mostly that of NH₃ and two alkanes, which it binds too weakly or not at all. In rev-vdW-DF2, 7 differences between them of over 0.2 eV (0.61 on average) were 25% off, and 100% had the right sign. So rev-vdW-DF2 missed our pass mark (0.2 eV and 25%, with differences under 50% off and 85% right in sign). Trends between faces are barely tested. No measured case had a halogen, a precursor or a large ligand, or was on Mo or a compound. No measured case had B, Si, P, a bare cluster or a C–C scission, and the error in an energy of formation grows with each atom."], "members": [{"member": "Al₃Sc(111)", "rev-vdW-DF2": -0.21, "r²SCAN+rVV10": -0.23, "optB88-vdW": -0.24, "RPBE": -0.25}, {"member": "Al₃Ta(110)", "rev-vdW-DF2": 0.62, "r²SCAN+rVV10": 0.78, "optB88-vdW": 0.57, "RPBE": 0.84}, {"member": "Al₃Ti(110)", "note": "OSiO* moves an atom of the slab by 1.57 Å, so it doesn't simply lie on the face as that was cut.", "rev-vdW-DF2": -0.08, "r²SCAN+rVV10": -0.08, "optB88-vdW": -0.17, "RPBE": -0.03}, {"member": "C54-TiSi₂(111)", "rev-vdW-DF2": 0.13, "r²SCAN+rVV10": 0.13, "optB88-vdW": 0.17, "RPBE": 0.19}, {"member": "CoAl(110)", "rev-vdW-DF2": 0.15, "r²SCAN+rVV10": 0.01, "optB88-vdW": 0.18, "RPBE": 0.45}, {"member": "CoSi(100)", "rev-vdW-DF2": 0.56, "r²SCAN+rVV10": 0.63, "optB88-vdW": 0.55, "RPBE": 0.65}, {"member": "CoSi₂(111)", "rev-vdW-DF2": 1.18, "r²SCAN+rVV10": 1.35, "optB88-vdW": 1.16, "RPBE": 1.19}, {"member": "CsCl-type RuSi(110)", "note": "OSiO* moves an atom of the slab by 0.79 Å, so it doesn't simply lie on the face as that was cut. ", "rev-vdW-DF2": 0.81, "r²SCAN+rVV10": 0.75, "optB88-vdW": 1.05, "RPBE": 0.86}, {"member": "Ir(111)", "rev-vdW-DF2": 0.2, "r²SCAN+rVV10": 0.31, "optB88-vdW": 0.23, "RPBE": 0.06}, {"member": "Ir(211)", "rev-vdW-DF2": -0.17, "r²SCAN+rVV10": -0.11, "optB88-vdW": -0.12, "RPBE": -0.26}, {"member": "IrAl(110)", "rev-vdW-DF2": 0.85, "r²SCAN+rVV10": 0.78, "optB88-vdW": 0.98, "RPBE": 0.78}, {"member": "IrSi(011)", "rev-vdW-DF2": 1.22, "r²SCAN+rVV10": 1.31, "optB88-vdW": 1.23, "RPBE": 1.2}, {"member": "MnP-type RhSi(011)", "rev-vdW-DF2": 1.2, "r²SCAN+rVV10": 1.44, "optB88-vdW": 1.16, "RPBE": 1.22}, {"member": "Mo(110)", "rev-vdW-DF2": -0.56, "r²SCAN+rVV10": -0.64, "optB88-vdW": -0.51, "RPBE": -0.72}, {"member": "Mo(321)", "rev-vdW-DF2": -0.84, "r²SCAN+rVV10": -0.87, "optB88-vdW": -0.81, "RPBE": -0.83}, {"member": "Mo₃Si(110)", "rev-vdW-DF2": 0.51, "r²SCAN+rVV10": 0.58, "optB88-vdW": 0.59, "RPBE": 0.61}, {"member": "NbSi₂(10-12)", "note": "O* moves an atom of the slab by 0.78 Å, so it doesn't simply lie on the face as that was cut.", "rev-vdW-DF2": -0.13, "r²SCAN+rVV10": 0.02, "optB88-vdW": -0.11, "RPBE": -0.21}, {"member": "NiAl(110)", "rev-vdW-DF2": 0.7, "r²SCAN+rVV10": 0.73, "optB88-vdW": 0.69, "RPBE": 0.92}, {"member": "NiSi(111)", "rev-vdW-DF2": -0.22, "r²SCAN+rVV10": -0.51, "optB88-vdW": -0.04, "RPBE": -0.3}, {"member": "NiSi₂(111)", "rev-vdW-DF2": 1.39, "r²SCAN+rVV10": 1.66, "optB88-vdW": 1.31, "RPBE": 1.25}, {"member": "PtSi(011)", "note": "O* moves an atom of the slab by 1.6 Å, so it doesn't simply lie on the face as that was cut.", "rev-vdW-DF2": 1.36, "r²SCAN+rVV10": 1.44, "optB88-vdW": 1.39, "RPBE": 1.48}, {"member": "Rh(111)", "rev-vdW-DF2": -0.07, "r²SCAN+rVV10": 0.01, "optB88-vdW": -0.04, "RPBE": -0.19}, {"member": "Rh(211)", "rev-vdW-DF2": 0.27, "r²SCAN+rVV10": 0.39, "optB88-vdW": 0.3, "RPBE": 0.18}, {"member": "RhAl(110)", "rev-vdW-DF2": 0.43, "r²SCAN+rVV10": 0.42, "optB88-vdW": 0.46, "RPBE": 0.64}, {"member": "Ru(0001)", "rev-vdW-DF2": -0.19, "r²SCAN+rVV10": -0.19, "optB88-vdW": -0.15, "RPBE": -0.05}, {"member": "Ru(10-15)", "rev-vdW-DF2": -0.31, "r²SCAN+rVV10": -0.28, "optB88-vdW": -0.26, "RPBE": -0.29}, {"member": "RuAl(100)", "rev-vdW-DF2": 0.91, "r²SCAN+rVV10": 1.07, "optB88-vdW": 0.96, "RPBE": 0.91}, {"member": "TaSi₂(10-12)", "note": "O* moves an atom of the slab by 0.77 Å, so it doesn't simply lie on the face as that was cut.", "rev-vdW-DF2": -0.29, "r²SCAN+rVV10": -0.29, "optB88-vdW": -0.3, "RPBE": -0.27}, {"member": "tetragonal MoSi₂(112)", "note": "OSiO* moves distant atoms of the slab by up to 0.5 Å, so its energy may include a change of the face itself. SiO* moves distant atoms of the slab by up to 0.43 Å, so its energy may include a change of the face itself.", "rev-vdW-DF2": 0.64, "r²SCAN+rVV10": 0.82, "optB88-vdW": 0.64, "RPBE": 0.8}, {"member": "tetragonal WSi₂(112)", "note": "OSiO* moves distant atoms of the slab by up to 0.51 Å, so its energy may include a change of the face itself. O* moves distant atoms of the slab by up to 0.49 Å, so its energy may include a change of the face itself.", "rev-vdW-DF2": 0.66, "r²SCAN+rVV10": 0.78, "optB88-vdW": 0.68, "RPBE": 0.79}, {"member": "γ-TiAl(110)", "rev-vdW-DF2": -0.4, "r²SCAN+rVV10": -0.37, "optB88-vdW": -0.4, "RPBE": -0.36}, {"member": "δ-Ni₂Si(100)", "rev-vdW-DF2": 0.37, "r²SCAN+rVV10": 0.37, "optB88-vdW": 0.43, "RPBE": 0.45}, {"member": "θ-CuAl₂(001)", "note": "OSiO* moves an atom of the slab by 0.97 Å, so it doesn't simply lie on the face as that was cut.", "rev-vdW-DF2": -0.17, "r²SCAN+rVV10": -0.27, "optB88-vdW": -0.08, "RPBE": -0.25}], "agreement": {"margin": 0.05, "all methods but RPBE": {"on_each_member's_sign": {"agree": 29, "disagree": 0, "too_close_to_tell": 4}, "on_each_pair's_order": {"agree": 465, "disagree": 15, "too_close_to_tell": 48}}, "all methods": {"on_each_member's_sign": {"agree": 27, "disagree": 0, "too_close_to_tell": 6}, "on_each_pair's_order": {"agree": 451, "disagree": 27, "too_close_to_tell": 50}}, "r²SCAN+rVV10 against rev-vdW-DF2": {"on_each_member's_sign": {"agree": 30, "disagree": 0, "too_close_to_tell": 3}, "on_each_pair's_order": {"agree": 477, "disagree": 5, "too_close_to_tell": 46}, "mean_difference": 0.043, "mean_absolute_difference_as_percent_of_the_mean_size": 17.0, "mean_absolute_difference_in_changes_between_members_as_percent_of_their_mean_size": 18.4}, "optB88-vdW against rev-vdW-DF2": {"on_each_member's_sign": {"agree": 31, "disagree": 0, "too_close_to_tell": 2}, "on_each_pair's_order": {"agree": 485, "disagree": 4, "too_close_to_tell": 39}, "mean_difference": 0.0297, "mean_absolute_difference_as_percent_of_the_mean_size": 9.3, "mean_absolute_difference_in_changes_between_members_as_percent_of_their_mean_size": 9.9}, "RPBE against rev-vdW-DF2": {"on_each_member's_sign": {"agree": 31, "disagree": 0, "too_close_to_tell": 2}, "on_each_pair's_order": {"agree": 472, "disagree": 7, "too_close_to_tell": 49}, "mean_difference": 0.0285, "mean_absolute_difference_as_percent_of_the_mean_size": 17.8, "mean_absolute_difference_in_changes_between_members_as_percent_of_their_mean_size": 19.6}}}, {"quantity": "the barrier, as the rise from the reactants to the highest of them, the top and the products, in eV", "methods_and_checks": ["Plane-wave PAW DFT. rev-vdW-DF2 made the structures and vibrations, from starts that learned potentials proposed, and r²SCAN+rVV10, optB88-vdW and RPBE are single points on those structures. optB88-vdW is close kin to rev-vdW-DF2, so their agreement shows little, and RPBE has no dispersion, so it binds large fragments too weakly. A star marks what is adsorbed. Each fragment is alone in its cell on a clean face, where a film that grows is crowded and rough. Energies are electronic, with no zero-point energy unless they say so. Against 15 barriers of small molecules on Ru, Rh, Ir and NiAl, derived from measurements (three are those of functionals that match molecular beams, one of them RPBE), the mean absolute error was 0.41 eV (46% of the mean size) in rev-vdW-DF2, 0.50 (55%) in r²SCAN+rVV10, 0.35 (39%) in optB88-vdW and 0.16 (18%) in RPBE. On average rev-vdW-DF2 put the 7 from the gas 0.56 eV (77%) too low, the 5 splittings on the surface 0.29 eV (31%) too low and the 3 recombinations 0.28 eV (22%) too high. In rev-vdW-DF2, 29 differences between them of over 0.2 eV (0.87 on average) were 58% off, and 86% had the right sign. So rev-vdW-DF2 missed our pass mark (0.2 eV and 25%, with differences under 50% off and 85% right in sign). RPBE met it. Trends between faces are barely tested. No measured case had a halogen, a precursor or a large ligand, or was on Mo or a silicide. No measured case had B, Si, P, a bare cluster or a C–C scission, and the error in an energy of formation grows with each atom."], "members": [{"member": "Al₃Sc(111)", "rev-vdW-DF2": 0.22, "r²SCAN+rVV10": 0.29, "optB88-vdW": 0.17, "RPBE": 0.25}, {"member": "Al₃Ta(110)", "note": "On the lowest proposed path DFT couldn't converge this step's saddle, so the barrier is only an estimate, which may be too high or too low. The top moves an atom of the slab by 1.22 Å, so it doesn't simply lie on the face as that was cut.", "rev-vdW-DF2": 0.62, "r²SCAN+rVV10": 0.78, "optB88-vdW": 0.57, "RPBE": 0.84}, {"member": "Al₃Ti(110)", "note": "OSiO* moves an atom of the slab by 1.57 Å, so it doesn't simply lie on the face as that was cut.", "rev-vdW-DF2": 0.37, "r²SCAN+rVV10": 0.41, "optB88-vdW": 0.33, "RPBE": 0.37}, {"member": "C54-TiSi₂(111)", "note": "The top moves an atom of the slab by 0.88 Å, so it doesn't simply lie on the face as that was cut. The minimum just after the top lies 0.38 eV below the products apart, so the way back from there is that much higher.", "rev-vdW-DF2": 0.51, "r²SCAN+rVV10": 0.61, "optB88-vdW": 0.46, "RPBE": 0.63}, {"member": "CoAl(110)", "rev-vdW-DF2": 0.47, "r²SCAN+rVV10": 0.3, "optB88-vdW": 0.49, "RPBE": 0.78}, {"member": "CoSi(100)", "rev-vdW-DF2": 0.89, "r²SCAN+rVV10": 0.96, "optB88-vdW": 0.91, "RPBE": 0.96}, {"member": "CoSi₂(111)", "rev-vdW-DF2": 1.37, "r²SCAN+rVV10": 1.57, "optB88-vdW": 1.35, "RPBE": 1.41}, {"member": "CsCl-type RuSi(110)", "note": "OSiO* moves an atom of the slab by 0.79 Å, so it doesn't simply lie on the face as that was cut. ", "rev-vdW-DF2": 1.13, "r²SCAN+rVV10": 1.17, "optB88-vdW": 1.24, "RPBE": 1.35}, {"member": "Ir(111)", "rev-vdW-DF2": 0.97, "r²SCAN+rVV10": 1.14, "optB88-vdW": 0.98, "RPBE": 0.85}, {"member": "Ir(211)", "rev-vdW-DF2": 1.33, "r²SCAN+rVV10": 1.53, "optB88-vdW": 1.37, "RPBE": 1.23}, {"member": "IrAl(110)", "rev-vdW-DF2": 1.26, "r²SCAN+rVV10": 1.28, "optB88-vdW": 1.34, "RPBE": 1.59}, {"member": "IrSi(011)", "rev-vdW-DF2": 1.31, "r²SCAN+rVV10": 1.47, "optB88-vdW": 1.27, "RPBE": 1.2}, {"member": "MnP-type RhSi(011)", "rev-vdW-DF2": 1.28, "r²SCAN+rVV10": 1.55, "optB88-vdW": 1.2, "RPBE": 1.22}, {"member": "Mo(110)", "rev-vdW-DF2": 0.18, "r²SCAN+rVV10": 0.2, "optB88-vdW": 0.21, "RPBE": 0.1}, {"member": "Mo(321)", "rev-vdW-DF2": 0.29, "r²SCAN+rVV10": 0.4, "optB88-vdW": 0.32, "RPBE": 0.41}, {"member": "Mo₃Si(110)", "rev-vdW-DF2": 0.95, "r²SCAN+rVV10": 1.02, "optB88-vdW": 1.03, "RPBE": 1.18}, {"member": "NbSi₂(10-12)", "note": "O* moves an atom of the slab by 0.78 Å, so it doesn't simply lie on the face as that was cut. The top moves an atom of the slab by 0.97 Å, so it doesn't simply lie on the face as that was cut. ", "rev-vdW-DF2": 0.55, "r²SCAN+rVV10": 0.74, "optB88-vdW": 0.53, "RPBE": 0.52}, {"member": "NiAl(110)", "rev-vdW-DF2": 0.84, "r²SCAN+rVV10": 0.99, "optB88-vdW": 0.82, "RPBE": 1.09}, {"member": "NiSi(111)", "rev-vdW-DF2": 0.41, "r²SCAN+rVV10": 0.49, "optB88-vdW": 0.45, "RPBE": 0.43}, {"member": "NiSi₂(111)", "rev-vdW-DF2": 1.89, "r²SCAN+rVV10": 2.28, "optB88-vdW": 1.82, "RPBE": 1.91}, {"member": "PtSi(011)", "note": "O* moves an atom of the slab by 1.6 Å, so it doesn't simply lie on the face as that was cut.", "rev-vdW-DF2": 1.62, "r²SCAN+rVV10": 1.84, "optB88-vdW": 1.67, "RPBE": 1.7}, {"member": "Rh(111)", "rev-vdW-DF2": 0.63, "r²SCAN+rVV10": 0.76, "optB88-vdW": 0.65, "RPBE": 0.54}, {"member": "Rh(211)", "rev-vdW-DF2": 1.42, "r²SCAN+rVV10": 1.61, "optB88-vdW": 1.45, "RPBE": 1.46}, {"member": "RhAl(110)", "rev-vdW-DF2": 0.91, "r²SCAN+rVV10": 0.98, "optB88-vdW": 0.94, "RPBE": 1.28}, {"member": "Ru(0001)", "rev-vdW-DF2": 0.72, "r²SCAN+rVV10": 0.85, "optB88-vdW": 0.73, "RPBE": 0.6}, {"member": "Ru(10-15)", "rev-vdW-DF2": 1.12, "r²SCAN+rVV10": 1.33, "optB88-vdW": 1.13, "RPBE": 1.01}, {"member": "RuAl(100)", "rev-vdW-DF2": 1.37, "r²SCAN+rVV10": 1.54, "optB88-vdW": 1.39, "RPBE": 1.42}, {"member": "TaSi₂(10-12)", "note": "O* moves an atom of the slab by 0.77 Å, so it doesn't simply lie on the face as that was cut.", "rev-vdW-DF2": 0.52, "r²SCAN+rVV10": 0.52, "optB88-vdW": 0.56, "RPBE": 0.48}, {"member": "tetragonal MoSi₂(112)", "note": "OSiO* moves distant atoms of the slab by up to 0.5 Å, so its energy may include a change of the face itself. SiO* moves distant atoms of the slab by up to 0.43 Å, so its energy may include a change of the face itself.", "rev-vdW-DF2": 1.1, "r²SCAN+rVV10": 1.3, "optB88-vdW": 1.02, "RPBE": 1.3}, {"member": "tetragonal WSi₂(112)", "note": "OSiO* moves distant atoms of the slab by up to 0.51 Å, so its energy may include a change of the face itself. O* moves distant atoms of the slab by up to 0.49 Å, so its energy may include a change of the face itself. The top moves distant atoms of the slab by up to 0.48 Å, so its energy may include a change of the face itself.", "rev-vdW-DF2": 0.81, "r²SCAN+rVV10": 0.98, "optB88-vdW": 0.75, "RPBE": 1.0}, {"member": "γ-TiAl(110)", "rev-vdW-DF2": 0.33, "r²SCAN+rVV10": 0.36, "optB88-vdW": 0.32, "RPBE": 0.3}, {"member": "δ-Ni₂Si(100)", "rev-vdW-DF2": 0.66, "r²SCAN+rVV10": 0.74, "optB88-vdW": 0.69, "RPBE": 0.79}, {"member": "θ-CuAl₂(001)", "note": "OSiO* moves an atom of the slab by 0.97 Å, so it doesn't simply lie on the face as that was cut.", "rev-vdW-DF2": 0.66, "r²SCAN+rVV10": 0.79, "optB88-vdW": 0.67, "RPBE": 0.61}], "agreement": {"margin": 0.05, "all methods but RPBE": {"on_each_member's_sign": {"agree": 33, "disagree": 0}, "on_each_pair's_order": {"agree": 461, "disagree": 10, "too_close_to_tell": 57}}, "all methods": {"on_each_member's_sign": {"agree": 33, "disagree": 0}, "on_each_pair's_order": {"agree": 429, "disagree": 45, "too_close_to_tell": 54}}, "r²SCAN+rVV10 against rev-vdW-DF2": {"on_each_member's_sign": {"agree": 33, "disagree": 0}, "on_each_pair's_order": {"agree": 474, "disagree": 4, "too_close_to_tell": 50}, "mean_difference": 0.123, "mean_absolute_difference_as_percent_of_the_mean_size": 15.4, "mean_absolute_difference_in_changes_between_members_as_percent_of_their_mean_size": 21.1}, "optB88-vdW against rev-vdW-DF2": {"on_each_member's_sign": {"agree": 33, "disagree": 0}, "on_each_pair's_order": {"agree": 479, "disagree": 0, "too_close_to_tell": 49}, "mean_difference": 0.00364, "mean_absolute_difference_as_percent_of_the_mean_size": 4.5, "mean_absolute_difference_in_changes_between_members_as_percent_of_their_mean_size": 10.7}, "RPBE against rev-vdW-DF2": {"on_each_member's_sign": {"agree": 33, "disagree": 0}, "on_each_pair's_order": {"agree": 451, "disagree": 26, "too_close_to_tell": 51}, "mean_difference": 0.0636, "mean_absolute_difference_as_percent_of_the_mean_size": 13.9, "mean_absolute_difference_in_changes_between_members_as_percent_of_their_mean_size": 32.4}}}]}